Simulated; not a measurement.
{"formula": "Ba2TiSi2O8", "space_group": "P4bm", "property": "core-level binding energy in X-ray photoemission", "of": {"line": "Si 2p3/2"}, "method": {"name": "HSE06 without the valence electrons' spin–orbit coupling, with a core electron taken out of one atom in a supercell of 52 atoms, and the valence electrons relaxed (ΔSCF)", "program": "dft", "known_error": "In our tests without moments, this calculation in HSE06 missed 25 measured lines of B to Ti by 0.45 eV on average, mostly on the low side."}, "notes": ["The hole leaves the supercell charged. The DFT code adds 0.72 eV for its periodic images, with the electrons' permittivity of 3.1 to 3.2 that it gives in r²SCAN.", "Counted from the valence band's top, an energy tells as much of that top as of the atom's charge, and a spectrum that is counted from the Fermi level would lie higher.", "The energies are the calculation's own, with no measured line to set their scale. In the supercell, the DFT code's search for a lower state of the electrons was off. Satellites, vibrations and surfaces are left out.", "The remaining notes are on the crystal's structure and ground state.", "In a wide-gap oxide of Ti, V, Nb, Ta, Mo or W, the gap in r²SCAN is typically 0 to 15% below the measured edge of absorption, by our tests."], "values": {"binding_energy_from_the_valence_band_top_eV": 98.07, "counted_from": "the valence band's top"}, "structure": {"cell": {"a": 8.552, "c": 5.214}, "sites": [["Ba", "4c", 0.1731, 0.6731, 0], ["Ti", "2a", 0, 0, 0.4596], ["Si", "4c", 0.3719, 0.8719, 0.4831], ["O", "2a", 0, 0, 0.7833], ["O", "2b", 0.5, 0, 0.3673], ["O", "4c", 0.3736, 0.8736, 0.7884], ["O", "8d", 0.0772, 0.2073, 0.3518]], "relaxed_in": "r²SCAN", "starting_structure": "a measured one from the Crystallography Open Database"}, "ground_state": {"method": "r²SCAN", "program": "dft", "energy_above_hull_meV_per_atom": 0, "magnetic_order": "none"}, "notes_on_the_results": {"notes": ["The same calculation in plain r²SCAN gives 100.59 eV. Part of that difference is the core's own, and alike in all of the element's crystals."]}, "run_times": {"this_property": ["HSE06 single point (26 atoms, 16 k-points): 25 s on 16 vCPUs (AMD EPYC).", "r²SCAN DFPT permittivity and Born charges with their ground state (26 atoms, 24 k-points, further k-points of its own for the field's response): 20 s on 16 vCPUs (AMD EPYC).", "pydefect, image-charge correction: 2 s on 4 vCPUs (Intel Xeon).", "HSE06 ΔSCF core-level binding energy from a ground state and a spin-polarised core-hole run (52 atoms, 2×2×2 k-mesh): 7.4 min on 32 vCPUs (AMD EPYC).", "r²SCAN single point (26 atoms, 16 k-points): 11 s on 4 vCPUs (AMD EPYC).", "r²SCAN ΔSCF core-level binding energy from a ground state and a spin-polarised core-hole run (52 atoms, 2×2×2 k-mesh): 50 s on 16 vCPUs (AMD EPYC).", "Together these used 4.4 vCPU-hours."]}}